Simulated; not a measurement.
{"formula": "InVO4", "space_group": "Cmcm", "property": "point defect", "of": {"defect": "interstitial V"}, "method": {"name": "DD-RSH-CAM supercell at one k-point, with the atoms held where r²SCAN left them after a search in PBEsol, and corrected for its size", "program": "VASP 6.6.1, with our DFT code for the band gap and the permittivities, and pydefect 0.10.1 for the correction", "known_error": "This sort of defect wasn't checked systematically, but donors' levels deeper than 0.1 eV were 0.4 eV from measured ones on average, and anion vacancies' 0.2 eV."}, "notes": ["Charges from +5 to −1 were calculated, in a supercell of 72 atoms whose images lie 9.6 Å apart. There, at one mean-value k-point, away from Γ, VASP relaxed 40 defect structures with PBEsol, and then, with r²SCAN, the best at each charge that the defect held. A relaxation stops, often at its first step in the second functional, once it is predicted to gain under 4 meV more in the first or 8 meV in the second, and that gain is counted. One that runs out of steps may have up to 50 meV left. The size correction (after Kumagai and Oba) uses a static permittivity of 7.9 to 10.8 by axis.", "VASP then ran DD-RSH-CAM on six of the defect's structures and on the perfect cell, with the atoms held. Those are the states that were stable in r²SCAN or might become so, and the hybrid hasn't tested any other charge. The valence-band top is the perfect cell's highest level, moved by r²SCAN's step from its k-point to the true top, and the gap of 6.4 eV is DD-RSH-CAM's by our DFT code. DD-RSH-CAM's share of exact exchange falls from 100% at short range to 26% at long range, which is the inverse of the crystal's electronic permittivity, and is half way between at 0.4 Å. Where a band edge is made of d levels whose shell isn't full, DD-RSH-CAM's gap can be far too wide: by 1 to 3 eV in the monoxides from MnO to NiO (Liu et al., 2020, J. Phys.: Condens. Matter 32, 015502). In our tests it is 0.7 eV too wide in TiO₂, whose shell is empty, and in LiCoO₂, whose cobalt has no moment, it is 6.5 eV where HSE06 gives 4.2.", "Only its likeliest places were calculated, so a lower one may have been missed.", "The remaining notes are on the crystal's structure and ground state.", "In our tests on thirteen oxides of pentavalent V, the gap in r²SCAN was from 13% narrower than the measured one to 30% wider, and more often wider."], "caution": "Some of these results are doubtful; see the notes after them.", "structure": {"cell": {"a": 5.745, "b": 8.523, "c": 6.645}, "sites": [["In", "4a", 0, 0, 0], ["V", "4c", 0, 0.3599, 0.25], ["O", "8f", 0, 0.248, 0.0458], ["O", "8g", 0.2431, 0.9752, 0.25]], "relaxed_in": "r²SCAN", "starting_structure": "a measured one from the Crystallography Open Database"}, "values": {"stable_charges": null, "transition_levels": null}, "ground_state": {"method": "r²SCAN", "program": "our DFT code", "energy_above_hull_meV_per_atom": 0, "magnetic_order": "none"}, "notes_on_the_results": {"notes": ["Its levels in DD-RSH-CAM aren't settled, since not every run finished soundly.", "Counting from the valence-band top, the study from r²SCAN's energies, in HSE06's gap of 4.7 eV, has (+5/+4) at 0.93 eV; (+4/+2) at 2.12 eV; (+2/+1) at 2.56 eV; (+1/−1) unsettled at 4.42 eV. That puts (+5/+4) 3.78 eV, (+4/+2) 2.59 eV and (+2/+1) 2.15 eV below HSE06's conduction-band bottom. Not all of that study's levels are settled.", "These further numbers aren't settled. By DD-RSH-CAM's own states, at +5, +4, +3, +1 and −1, (+5/+4) lies 0.48 eV above the valence-band top, (+4/+1) lies 2.08 eV above the valence-band top and (+1/−1) lies 2.18 eV below the conduction-band bottom."]}, "run_times": {"this_property": ["Our DFT code, r²SCAN DFPT permittivity and Born charges with their ground state (12 atoms, 60 k-points, further k-points of its own for the field's response): 8 s on 16 vCPUs (AMD EPYC).", "Our DFT code, RPA@r²SCAN dielectric matrix at one q-point with its ground state (12 atoms, 4 k-points, 679 empty bands, 150 eV screening cutoff): 9 s on 16 vCPUs (AMD EPYC).", "Our DFT code, DD-RSH-CAM single point (12 atoms, 45 k-points): 27 s on 16 vCPUs (AMD EPYC).", "Our DFT code, DD-RSH-CAM's screened stand-in single point with band energies (12 atoms, 45 k-points, bands at 1 k-point): 42 s on 16 vCPUs (AMD EPYC).", "Our DFT code, r²SCAN single point (12 atoms, 60 k-points): 9 s on 4 vCPUs (Intel Xeon Platinum 8375C).", "Our DFT code, HSE06 single point with band energies (12 atoms, 45 k-points, bands at 1 k-point): 47 s on 16 vCPUs (Intel Xeon).", "Our DFT code, r²SCAN single point with band energies (12 atoms, 180 k-points, bands at 4 k-points): 18 s on 4 vCPUs (Intel Xeon).", "Our DFT code, r²SCAN DFPT Γ-point phonons, permittivity and Born charges with their ground state (12 atoms, 60 k-points, further k-points of its own for the field's response): 28 s on 16 vCPUs (AMD EPYC).", "pydefect, finite-size charge corrections, 47 runs: 2 to 4 s each on 4 vCPUs, summing to 2.0 min.", "Its runs, timed or not, include those on the perfect crystal, and the semilocal search for the defect's structures."]}}